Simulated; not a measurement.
{"formula": "VRh5Zn4", "space_group": "P4/mmm", "property": "magnetic moments under pressure", "method": {"name": "r²SCAN, from cells of slightly less and more volume with the shape and atoms relaxed, at 0 K", "program": "dft", "known_error": "In our tests of r²SCAN on three strongly magnetic metals, the net moment's fall with pressure was within 12% of the measured one in two of them, but three times too small in YFe₂, and in 29 crystals whose d ln m/d ln V was 1 or more, another meta-GGA found no magnetic order in half, and typically differed by a factor of two in the rest."}, "notes": ["The remaining notes are on the crystal's structure and ground state.", "r²SCAN can give a metal moments that are too large, or that the real one lacks, and can choose the wrong order."], "caution": "The crystal's structure or ground state is in some doubt; see the notes after the results.", "values": {"log_moment_slope_with_log_volume": 0.61, "hydrostatic_bulk_modulus_GPa": 204}, "structure": {"cell": {"a": 2.991, "c": 14.919}, "sites": [["V", "1a", 0, 0, 0], ["Rh", "1d", 0.5, 0.5, 0.5], ["Rh", "2h", 0.5, 0.5, 0.0981], ["Rh", "2h", 0.5, 0.5, 0.3001], ["Zn", "2g", 0, 0, 0.2038], ["Zn", "2g", 0, 0, 0.4009]], "relaxed_in": "r²SCAN", "starting_structure": "a calculated one from the Open Quantum Materials Database"}, "ground_state": {"method": "r²SCAN", "program": "dft", "energy_above_hull_meV_per_atom": 41, "magnetic_order": "ferromagnetic", "kind_of_order_is_decided_in_this_method": false}, "notes_on_the_results": {"notes": ["With 2% less and more volume (steps of 0.02 in ln V), and the shape and atoms relaxed, in the same magnetic order, the pressure changes by +4.28 and −3.87 GPa, which is a bulk modulus of 204 GPa. Each 1% of volume changes a by 0.33% and c by 0.34%.", "The integral of the spin density's size, which is 0.11 μB per atom, changes by −1.29% when squeezed and by +1.16% when stretched, so d ln m/d ln V is 0.61. The net moment changes by +0.005 and −0.009 μB per formula unit.", "The remaining notes are on the crystal's structure and ground state.", "The magnetic order is undecided, since the lowest states are too close to rank with confidence."]}, "run_times": {"this_property": ["r²SCAN relaxation in a fixed cell, 5 runs (10 atoms, 676 k-points, spin-polarised): from 16 s (4 steps) to 34 s (3 steps) on 16 vCPUs, summing to 2.4 min."]}}